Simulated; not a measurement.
{"formula": "CeCm3N4", "space_group": "Cmmm", "property": "relaxed structure and formation energy", "method": {"name": "r²SCAN", "program": "dft", "known_error": "On compounds of Pa to Cm in our tests, with or without rVV10, it missed over 50 measured formation enthalpies by 0.07 to 0.08 eV per atom and 147 volumes by 2.2% on average."}, "notes": ["DFT took every step of the relaxation. No distortion of lower symmetry was looked for, except any that an order of spins or orbitals brings, so the crystal may be unstable against one.", "The values with spin–orbit coupling rest on a further run, with no atom moved and the spins started along c. All the others leave it out. With Pa to Cm we haven't tested the coupling's effect on the formation energy against measurement, and it can differ much between functionals and between programs.", "The hull is built from a list of measured and predicted phases of these elements, in the same method. Most of those were relaxed by a learned potential and then loosely by DFT, which in a few left the potential's cell as it was.", "In our tests the cohesive energies of Th to Cm missed by up to 1 eV per atom.", "The density takes Cm's mass number as 247.", "The states at the Fermi level are averaged over about 0.1 eV.", "A label such as Cm1 counts that element's sites, in the structure's order.", "The formation energy is relative to fcc Ce, antiferromagnetic distorted double hcp Cm and N₂ molecules.", "Our list of phases has no other structure of this formula, so none was compared.", "Nearly all the compounds of Cm from which the hull is built are copies of like elements' compounds, so a missing competing phase is likelier than usual.", "r²SCAN leaves the 4f electron of trivalent Ce at the Fermi level, which can make an insulator a metal. A partly filled 4f shell has several states in r²SCAN, and a calculation can end in one that is up to 0.1 eV per atom above the lowest.", "Curium has no stable isotope, so this crystal is radioactive.", "r²SCAN can give a metal moments that are too large, or that the real one lacks, and can choose the wrong order.", "The moment on Ce is the spin alone, without the orbital moment, which opposes the spin and is usually larger."], "structure": {"cell": {"a": 7.122, "b": 10.114, "c": 3.561}, "sites": [["Ce", "2a", 0, 0, 0], ["Cm", "2b", 0.5, 0, 0], ["Cm", "4f", 0.25, 0.25, 0.5], ["N", "4h", 0.2476, 0, 0.5], ["N", "4i", 0, 0.2481, 0]], "relaxed_in": "r²SCAN", "before_relaxation": {"source": "a guess, made by putting other elements into another crystal's structure, with its cell estimated from like compounds, by learned potentials and a fit to DFT's volumes", "space_group": "Cmmm", "cell": {"a": 7.166, "b": 10.108, "c": 3.586}, "sites": [["Ce", "2a", 0, 0, 0], ["Cm", "2b", 0.5, 0, 0], ["Cm", "4f", 0.25, 0.25, 0.5], ["N", "4h", 0.243, 0, 0.5], ["N", "4i", 0, 0.2446, 0]]}}, "values": {"formation_energy_eV_per_atom": -1.602, "energy_above_hull_meV_per_atom": 4, "cohesive_energy_eV_per_atom": 5.91, "band_gap_eV": 0.0, "states_at_fermi_level_per_eV_per_atom": 0.46, "unenhanced_sommerfeld_coefficient_mJ_per_K2_per_mol_of_atoms": 1.08, "density_g_per_cm3": 12.14, "volume_Å3_per_atom": 16.03, "magnetic_order": "antiferromagnetic", "kind_of_order_is_decided_in_this_method": true, "net_moment_μB_per_formula_unit": 0.0, "formation_energy_with_spin_orbit_eV_per_atom": -1.605, "band_gap_with_spin_orbit_eV": 0.0, "states_at_fermi_level_with_spin_orbit_per_eV_per_atom": 0.45, "dimensions_of_bonding": 3, "is_polar": false, "nearest_neighbours_Å": {"Ce–N": 2.51, "Cm–N": 2.52}, "neighbours": {"Ce": "6 N at 2.51 Å, 2 Ce at 3.56 Å and 10 Cm (2 at 3.56 and 8 at 3.57 Å) [CeN₆ octahedron]", "Cm1": "6 N (4 at 2.53 and 2 at 2.55 Å), 10 Cm (2 at 3.56 and 8 at 3.57 Å) and 2 Ce at 3.56 Å [CmN₆ octahedron]", "Cm2": "6 N (4 at 2.52 and 2 at 2.53 Å), 8 Cm (4 at 3.56 and 4 at 3.57 Å) and 4 Ce at 3.57 Å [CmN₆ octahedron]", "N1": "2 Ce at 2.51 Å and 4 Cm at 2.53 Å", "N2": "1 Ce at 2.51 Å and 5 Cm (4 at 2.52 and 1 at 2.55 Å)"}}, "notes_on_the_results": {"notes": ["Through its 6 N, Ce shares edges with 2 Ce and 10 Cm, and corners with 6 Cm. Through its 6 N, Cm1 shares edges with 2 Ce and 10 Cm, and corners with 6 Ce. Through its 6 N, Cm2 shares edges with 4 Ce and 8 Cm, and corners with 6 Cm (Cm–N–Cm 179°).", "The relaxed crystal is itself among the listed phases, one built by analogy with a form of CeSm₃N₄.", "The lowest mixture of other formulas isn't listed, since one of its compounds is held out so that predictions can be checked on it. It counts in the hull as any other does."]}, "run_times": {"relaxation_and_ground_state": ["r²SCAN single point, 6 runs (8 atoms, spin-polarised): from 62 s (80 k-points) to 1.9 min (336 k-points, light settings) on 4 vCPUs (Intel Xeon), summing to 9.5 min.", "r²SCAN single point, 19 runs (spin-polarised): from 18 s (8 atoms, 336 k-points, light settings) to 3.2 min (16 atoms, 352 k-points) on 16 vCPUs, summing to 17 min.", "r²SCAN relaxation, 4 runs (spin-polarised): from 76 s (8 atoms, 324 k-points, 5 steps) to 8.8 min (16 atoms, 162 k-points, 7 steps) on 16 vCPUs (Intel Xeon), summing to 14 min.", "r²SCAN single point with band energies (16 atoms, 352 k-points, bands at 170 k-points, spin-polarised): 5.0 min on 16 vCPUs (Intel Xeon).", "r²SCAN single point with density of states (16 atoms, 72 k-points, 576-point k-mesh for the density of states, spin-polarised): 1.7 min on 16 vCPUs (Intel Xeon).", "r²SCAN+SOC single point with density of states (16 atoms, 72 k-points, 576-point k-mesh for the density of states): 18 min on 16 vCPUs (Intel Xeon).", "Together these used 15 vCPU-hours."]}}